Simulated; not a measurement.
{"fragment": "CHNH", "formula": "CH2N", "covered_by": "Al(CH3)*, 5 in the cell, or 5.3 a nm²", "face": "NiAl(110)", "about": "Part of a network of reactions for the thermal atomic layer deposition of NiAl on itself. The slab was cut from the crystal at rev-vdW-DF2's lattice (a = 2.881 Å), and is 6.2 Å thick, with its lowest 50% of atoms held and Al and Ni outermost. In rev-vdW-DF2 it had the lowest surface energy of 8 endings of 5 low-index faces that aren't polar, each in its smallest cell, at chemical potentials midway between those of the film's equilibria with its two neighbouring solids. In rev-vdW-DF2's tests of this slab with Cl, CO and an adatom, a finer k-mesh than the energies' moved an energy of adsorption by up to 0.02 eV (1.2%), a wider cell (where the site was the same) by 0.01 eV (1.1%), and more held layers by 0.04 eV (2.9%), where the percentages are of those energies' mean size.", "method": "Plane-wave PAW DFT in our DFT code. rev-vdW-DF2 made the structures and vibrations, from starts that learned potentials proposed, and r²SCAN+rVV10, optB88-vdW and RPBE are single points on those structures. optB88-vdW is close kin to rev-vdW-DF2, so their agreement shows little. RPBE has no dispersion, so it binds large fragments too weakly, to the slab and to each other. A star marks what is adsorbed. Energies are electronic, with no zero-point energy unless they say so. PET-MAD ran with D3 dispersion. The slab is Al32Ni32, with its lowest 32 atoms held, in a cell of 0.94 nm² by 22.5 Å, with a dipole correction. Its k-mesh is 2×2 shifted for structures and 3×3 for energies, which are extrapolated from a Gaussian smearing of 0.2 eV. Each energy had a search for lower electronic states. rev-vdW-DF2's also tested for a magnet, and the other methods have spin only where it found one. In a bond or a structure the slab's atoms are marked (s) and the layer's (l), and z is from the slab's highest atom under the layer alone. Atoms count as bonded within 1.22 times the sum of their covalent radii plus 0.1 Å, and hollows of different stacking aren't told apart. Wavenumbers are with the slab held still, so by the reduced mass the stretch of a bond to one of its atoms is too low, by up to about half where that atom is much the lighter. The layer is held still too, so the stretch of a heavy atom's bond to one of its light atoms can be several times too low. The layer's copies are spectators, and whatever the equation names is added to them. Every structure has that same count, which stay whole on the slab but are arranged anew, and its energy is taken against the layer alone, as its own search arranged it, which needn't be the lowest way. What is added can squeeze the spectators into the rest of a small cell, which can cost more than on a wide face at this coverage. Only a metal atom that is added, bare or in a complex, may bond to spectators, and not if one of its ligands is their like. Any other bond to one counts as another species, and so as another step. Whether such a layer would form, or last at a process's temperature, isn't tested here.", "the_layer_alone_in_rev-vdW-DF2": {"copies_by_their_bonds": {"Al to 2 Al and 2 Ni": 5}, "contacts_of_bonding_length_between_copies": {"Al–Al": 2}}, "known_errors": ["Against 9 binding energies of H, O and small molecules on Ru, Rh and Ir, derived from measurements, the mean absolute error was 0.33 eV (29% of the mean size) in rev-vdW-DF2, 0.49 (43%) in r²SCAN+rVV10, 0.33 (29%) in optB88-vdW and 0.29 (25%) in RPBE. In rev-vdW-DF2, all of them were too strong. RPBE's error is mostly that of NH₃ and two alkanes, which it binds too weakly or not at all. In rev-vdW-DF2, 7 differences between them of over 0.2 eV (0.61 on average) were 25% off, and 100% had the right sign. So rev-vdW-DF2 missed our pass mark (0.2 eV and 25%, with differences under 50% off and 85% right in sign). Trends between faces are barely tested. No measured case had a halogen, a precursor or a large ligand, or was on Mo or a compound.", "That check is of clean faces. Among spectators only two values were checked, water's binding among O on Ru and CO's barrier to burning among O on Rh (with 0.44 of a layer, against the measured 0.5), and the mean absolute error was 0.18 eV (20% of the mean size) in rev-vdW-DF2, 0.33 (37%) in r²SCAN+rVV10, 0.18 (21%) in optB88-vdW and 0.27 (30%) in RPBE. These are too few for a pass.", "A lower arrangement may exist. A fragment that is no step's reactant has seldom had such a start.", "Of 161 random states and tops on covered faces, a search twice as long from another seed found one lower by over 0.1 eV for 29 (18%), by 1.12 eV at most, and only a higher one for 25. It found one for 1 of the 2 that had none.", "In 14 random cases with no spin in the narrower cells, VASP's r²SCAN+rVV10 gave the saddles' heights over their two ends within 0.008 eV of this program's on average (1.0% of their mean size), and 0.04 eV at worst."], "search": "The learned potential PET-MAD relaxed 72 starts, and then 32 changes to the lowest. Some were set aside, as it bonded to a spectator (17 starts); a spectator broke up (2 starts). Another learned potential relaxed the lowest again. DFT relaxed 4 of the proposed structures.", "reaction": "CH4(g) + NH3(g) → CHNH* + 2.5 H2(g)", "its_energy_eV": {"covered": {"rev-vdW-DF2": 1.53, "r²SCAN+rVV10": 1.58, "optB88-vdW": 1.52, "RPBE": 2.49, "range": "0.97 eV, 54% of their mean size (0.06 eV without RPBE)", "signs": "agree"}, "clean": {"rev-vdW-DF2": 1.47, "r²SCAN+rVV10": 1.51, "optB88-vdW": 1.47, "RPBE": 2.31}}, "rise_from_the_clean_face_eV": {"rev-vdW-DF2": 0.06, "r²SCAN+rVV10": 0.07, "optB88-vdW": 0.06, "RPBE": 0.18, "range": "0.12 eV, of values near zero (0.01 eV without RPBE)", "signs": "agree"}, "in_rev-vdW-DF2": {"bonded": "C to 1 Al and 2 Ni; N to 1 Al and 1 Ni", "bonded_on_the_clean_face": "C to 1 Al and 2 Ni; N to 1 Al and 1 Ni", "bonds_to_the_slab_Å": {"C1–Ni(s)": [1.96, 2.16], "C1–Al(s)": [2.3], "N3–Al(s)": [1.92], "N3–Ni(s)": [2.03]}, "own_bonds_Å": {"C1–H2": 1.11, "C1–N3": 1.39, "N3–H4": 1.03}, "bader_charge_e": -1.17, "bader_charges_e": {"C1": -0.2, "H2": 0.01, "N3": -1.35, "H4": 0.36}, "work_function_eV": {"the_layer_alone": 4.17, "with_it": 3.99}, "wavenumbers_cm-1": "259 284 364 431 493 686 830 1096 1150 1303 2884 3321", "to_the_nearest_spectators_Å": ["C1–Al(l) 2.76", "H2–Al(l) 3.28", "N3–Al(l) 3.76"], "structure_Å": "C1 0.00 0.00 1.24; H2 0.61 -0.28 2.12; N3 -0.58 1.26 1.35; H4 -0.38 1.80 2.20; Al(s) 1.57 -0.91 -0.16; Ni(s) 0.79 1.46 -0.13; Ni(s) -0.89 -1.03 -0.17; Al(s) -1.87 1.52 -0.04; Al(l) -1.80 -2.02 1.76; Al(l) 3.32 -2.10 1.82; Al(l) -1.87 4.78 1.69"}, "run_times": ["a search for a fragment's layers with the learned potential PET-MAD (119 atoms): 1,716 s on 16 vCPUs (AMD EPYC).", "anneals by molecular dynamics, and relaxations with a learned potential, and not DFT (89 atoms): 105 s on one shared H100.", "relaxations with a learned potential, and not DFT, 2 runs (89 to 93 atoms): 1 s each on one shared H100.", "rev-vdW-DF2 relaxation of a slab in our DFT code, 9 runs (89 to 93 atoms): 100 to 555 s each on 16 vCPUs (AMD EPYC, Intel Xeon).", "rev-vdW-DF2 single point on a slab in our DFT code, with a search for lower electronic states, 4 runs (89 to 93 atoms): 101 to 406 s each on 16 vCPUs (AMD EPYC, Intel Xeon).", "a search for a fragment's poses with the learned potential PET-MAD (68 atoms): 92 s on 16 vCPUs (AMD EPYC).", "a search for a fragment's poses among spectators with the learned potential PET-MAD (93 atoms): 657 s on 16 vCPUs (Intel Xeon).", "r²SCAN+rVV10 single point on a slab in our DFT code, with a search for lower electronic states, 2 runs (89 to 93 atoms): 179 to 343 s each on 16 vCPUs (Intel Xeon).", "optB88-vdW single point on a slab in our DFT code, with a search for lower electronic states, 2 runs (89 to 93 atoms): 43 to 63 s each on 16 vCPUs (AMD EPYC, Intel Xeon).", "RPBE single point on a slab in our DFT code, with a search for lower electronic states, 2 runs (89 to 93 atoms): 27 to 54 s each on 16 vCPUs (AMD EPYC, Intel Xeon).", "rev-vdW-DF2 force constants of an adsorbate by finite differences in our DFT code (93 atoms): 239 s on 16 vCPUs (AMD EPYC)."]}